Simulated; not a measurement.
{"material": "amorphous Zr₀.₉Al₀.₁O₁.₁₉N₀.₅₁ on GaN", "family": "amorphous insulators on GaN and silicon carbide", "design": {"channel": "GaN", "host": "Zr", "guest": "Al", "share": 0.1, "nitrogen": 0.3}, "what": "one periodic stack of amorphous Zr₀.₉Al₀.₁O₁.₁₉N₀.₅₁ and GaN(0001), with two interfaces", "formula": "Al4Ga120Zr36H18N142O54", "method": "Quenched from the melt with the learned potential PET-MAD, and partly relaxed in r²SCAN with the channel's inner planes held. The barriers use this stack's line-up, HSE06 edges for the channel, and dielectric-dependent PBE0 edges for the vibrating glass. The channel is two mirrored halves, whose backs are capped with hydrogen and face each other across a gap.", "check_against_measurements": {"summary": "Barriers for holes were compared with 18 photoemission values from three groups, mostly of simple oxides on GaN. A change of insulator within one group's values was 0.63 eV off, against 1.03 eV for predicting no change, but among the metal oxides alone it was hardly better than predicting no change. Barriers for electrons failed the same check (1.6 eV off, no better than no change), and oxynitrides, the interface's own dipole and the other properties are unchecked.", "properties": {"barrier for holes": {"bar": "missed, with an error in a change of 0.63 eV, where 0.5 was allowed and predicting no change gives 1.03", "least_change_taken_as_resolved": "0.65 eV"}}, "failed": {"barrier for electrons": "an error in a change of 1.63 eV, against a bar of 0.50 and 1.60 for predicting no change"}}, "known_limit": "Against 12 measured cases on GaN and SiC, ten of this method's conduction edges were within about 0.8 eV, as often high as low. MgO's was about 3 eV too low, and that of an oxide of Al and Ti 1.5 eV too high. So a change in the barrier for electrons between insulators was no better than predicting none.", "caveats": ["By our own rule, a cell is partly crystallised if its cations' strongest Bragg peak is over half a perfect crystal's. Glassy ones have 0.15 to 0.4 of it, and some lie between.", "The hybrid's gaps of these glasses can miss those of real films by about 2 eV either way. Silica's is 9.9 eV against a measured 8.9 (Afanas'ev and Stesmans, 2000), and MgO's barriers on GaN are 2.3 eV for holes and 0.1 for electrons, against a measured 1.2 and 2.8 (Supardan and colleagues, 2019)."], "against_photoemission": "This very pair wasn't compared. In the check's ZrO₂ on GaN, the insulator's conduction edge over the channel's valence edge is 0.32 eV below one group's measured value, and the barrier for holes is 0.75 eV above one group's measured value. Nitrogen moves the valence edge, and this design may miss by another amount.", "quench_ps": 13.8, "partly_crystallised": false, "strongest_bragg_peak_of_the_cations": 0.443, "barriers_ev": {"electrons": 0.56, "holes": 0.105}, "r2scan_gap_at_one_k_point_ev": 2.112, "largest_force_left_ev_angstrom": 0.118, "structure_from_learned_potential": {"lattice_angstrom": [[9.567, 5.524, 0.0], [-9.567, 5.524, 0.0], [0.0, 0.0, 44.471]], "sites_fractional": [["Ga", 0.9937, 0.4975, 0.6305], ["Ga", 0.1624, 0.8313, 0.6323], ["Ga", 0.9993, 0.9958, 0.6305], ["Ga", 0.1667, 0.3313, 0.6311], ["Ga", 0.3333, 0.6638, 0.6329], ["Ga", 0.3296, 0.1639, 0.6316], ["Ga", 0.495, 0.496, 0.6322], ["Ga", 0.6606, 0.8295, 0.6261], ["Ga", 0.4959, 0.9966, 0.631], ["Ga", 0.663, 0.3285, 0.6319], ["Ga", 0.8292, 0.6638, 0.6288], ["Ga", 0.8291, 0.1646, 0.63], ["N", 0.1642, 0.6645, 0.6182], ["N", 0.3267, 0.9977, 0.6168], ["N", 0.1649, 0.1648, 0.6169], ["N", 0.3315, 0.4984, 0.6165], ["N", 0.493, 0.8297, 0.6154], ["N", 0.4961, 0.3303, 0.6176], ["N", 0.6607, 0.6603, 0.6159], ["N", 0.8329, 0.999, 0.6162], ["N", 0.6629, 0.1623, 0.6159], ["N", 0.8283, 0.4949, 0.6161], ["N", 0.9981, 0.8303, 0.6159], ["N", 0.9987, 0.3324, 0.6173], ["Ga", 0.167, 0.6669, 0.5733], ["Ga", 0.3322, 0.9998, 0.5729], ["Ga", 0.1671, 0.1667, 0.5727], ["Ga", 0.3336, 0.5004, 0.5728], ["Ga", 0.4979, 0.8329, 0.572], ["Ga", 0.4995, 0.333, 0.5732], ["Ga", 0.6655, 0.6647, 0.572], ["Ga", 0.8342, 0.0006, 0.5721], ["Ga", 0.6659, 0.166, 0.5725], ["Ga", 0.8326, 0.4987, 0.5723], ["Ga", 0.0006, 0.8332, 0.5723], ["Ga", 0.0003, 0.3334, 0.5727], ["N", 0.0, 0.5, 0.5581], ["N", 0.1667, 0.8333, 0.5581], ["N", 0.0, 0.0, 0.5581], ["N", 0.1667, 0.3333, 0.5581], ["N", 0.3333, 0.6667, 0.5581], ["N", 0.3333, 0.1667, 0.5581], ["N", 0.5, 0.5, 0.5581], ["N", 0.6667, 0.8333, 0.5581], ["N", 0.5, 0.0, 0.5581], ["N", 0.6667, 0.3333, 0.5581], ["N", 0.8333, 0.6667, 0.5581], ["N", 0.8333, 0.1667, 0.5581], ["Ga", 0.0, 0.5, 0.5141], ["Ga", 0.1667, 0.8333, 0.5141], ["Ga", 0.0, 0.0, 0.5141], ["Ga", 0.1667, 0.3333, 0.5141], ["Ga", 0.3333, 0.6667, 0.5141], ["Ga", 0.3333, 0.1667, 0.5141], ["Ga", 0.5, 0.5, 0.5141], ["Ga", 0.6667, 0.8333, 0.5141], ["Ga", 0.5, 0.0, 0.5141], ["Ga", 0.6667, 0.3333, 0.5141], ["Ga", 0.8333, 0.6667, 0.5141], ["Ga", 0.8333, 0.1667, 0.5141], ["N", 0.1667, 0.6667, 0.4997], ["N", 0.3333, 1.0, 0.4997], ["N", 0.1667, 0.1667, 0.4997], ["N", 0.3333, 0.5, 0.4997], ["N", 0.5, 0.8333, 0.4997], ["N", 0.5, 0.3333, 0.4997], ["N", 0.6667, 0.6667, 0.4997], ["N", 0.8333, 1.0, 0.4997], ["N", 0.6667, 0.1667, 0.4997], ["N", 0.8333, 0.5, 0.4997], ["N", 0.0, 0.8333, 0.4997], ["N", 1.0, 0.3333, 0.4997], ["Ga", 0.1667, 0.6667, 0.4557], ["Ga", 0.3333, 1.0, 0.4557], ["Ga", 0.1667, 0.1667, 0.4557], ["Ga", 0.3333, 0.5, 0.4557], ["Ga", 0.5, 0.8333, 0.4557], ["Ga", 0.5, 0.3333, 0.4557], ["Ga", 0.6667, 0.6667, 0.4557], ["Ga", 0.8333, 1.0, 0.4557], ["Ga", 0.6667, 0.1667, 0.4557], ["Ga", 0.8333, 0.5, 0.4557], ["Ga", 0.0, 0.8333, 0.4557], ["Ga", 1.0, 0.3333, 0.4557], ["N", 0.0, 0.5, 0.4413], ["N", 0.1667, 0.8333, 0.4413], ["N", 0.0, 0.0, 0.4413], ["N", 0.1667, 0.3333, 0.4413], ["N", 0.3333, 0.6667, 0.4413], ["N", 0.3333, 0.1667, 0.4413], ["N", 0.5, 0.5, 0.4413], ["N", 0.6667, 0.8333, 0.4413], ["N", 0.5, 0.0, 0.4413], ["N", 0.6667, 0.3333, 0.4413], ["N", 0.8333, 0.6667, 0.4413], ["N", 0.8333, 0.1667, 0.4413], ["Ga", 0.0, 0.5, 0.3973], ["Ga", 0.1667, 0.8333, 0.3973], ["Ga", 0.0, 0.0, 0.3973], ["Ga", 0.1667, 0.3333, 0.3973], ["Ga", 0.3333, 0.6667, 0.3973], ["Ga", 0.3333, 0.1667, 0.3973], ["Ga", 0.5, 0.5, 0.3973], ["Ga", 0.6667, 0.8333, 0.3973], ["Ga", 0.5, 0.0, 0.3973], ["Ga", 0.6667, 0.3333, 0.3973], ["Ga", 0.8333, 0.6667, 0.3973], ["Ga", 0.8333, 0.1667, 0.3973], ["N", 0.1667, 0.6667, 0.3829], ["N", 0.3333, 1.0, 0.3829], ["N", 0.1667, 0.1667, 0.3829], ["N", 0.3333, 0.5, 0.3829], ["N", 0.5, 0.8333, 0.3829], ["N", 0.5, 0.3333, 0.3829], ["N", 0.6667, 0.6667, 0.3829], ["N", 0.8333, 1.0, 0.3829], ["N", 0.6667, 0.1667, 0.3829], ["N", 0.8333, 0.5, 0.3829], ["N", 0.0, 0.8333, 0.3829], ["N", 1.0, 0.3333, 0.3829], ["H", 0.3333, 1.0, 0.36], ["H", 0.1667, 0.1667, 0.36], ["H", 0.3333, 0.5, 0.36], ["H", 0.5, 0.8333, 0.36], ["H", 0.6667, 0.6667, 0.36], ["H", 0.6667, 0.1667, 0.36], ["H", 0.8333, 0.5, 0.36], ["H", 0.0, 0.8333, 0.36], ["H", 1.0, 0.3333, 0.36], ["Ga", 0.0043, 0.5033, 0.0012], ["Ga", 0.1742, 0.8364, 0.9988], ["Ga", 0.0051, 0.0016, 0.9986], ["Ga", 0.1725, 0.3381, 0.002], ["Ga", 0.343, 0.6723, 0.9973], ["Ga", 0.3391, 0.1699, 0.0008], ["Ga", 0.5032, 0.4994, 0.9993], ["Ga", 0.6729, 0.834, 0.9973], ["Ga", 0.5043, 0.0026, 0.9997], ["Ga", 0.6756, 0.3384, 0.0032], ["Ga", 0.8414, 0.6722, 0.0003], ["Ga", 0.8387, 0.1673, 0.0012], ["N", 0.1745, 0.6695, 0.0127], ["N", 0.3371, 0.0024, 0.0143], ["N", 0.1714, 0.1696, 0.014], ["N", 0.3392, 0.5059, 0.014], ["N", 0.5071, 0.8369, 0.0133], ["N", 0.5055, 0.3361, 0.015], ["N", 0.6706, 0.667, 0.0134], ["N", 0.8371, 0.0001, 0.0141], ["N", 0.6719, 0.1677, 0.0145], ["N", 0.8408, 0.5056, 0.0157], ["N", 0.0089, 0.8377, 0.0143], ["N", 0.0038, 0.3359, 0.0148], ["Ga", 0.1686, 0.6677, 0.0577], ["Ga", 0.3336, 1.0, 0.0583], ["Ga", 0.1667, 0.1663, 0.0583], ["Ga", 0.3347, 0.5018, 0.0582], ["Ga", 0.5013, 0.8336, 0.0576], ["Ga", 0.5003, 0.3341, 0.0588], ["Ga", 0.6672, 0.667, 0.0577], ["Ga", 0.8335, 0.9991, 0.058], ["Ga", 0.667, 0.166, 0.0587], ["Ga", 0.8347, 0.5015, 0.0592], ["Ga", 0.0015, 0.8342, 0.0581], ["Ga", 0.0002, 0.3335, 0.0588], ["N", 0.0, 0.5, 0.0728], ["N", 0.1667, 0.8333, 0.0728], ["N", 0.0, 0.0, 0.0728], ["N", 0.1667, 0.3333, 0.0728], ["N", 0.3333, 0.6667, 0.0728], ["N", 0.3333, 0.1667, 0.0728], ["N", 0.5, 0.5, 0.0728], ["N", 0.6667, 0.8333, 0.0728], ["N", 0.5, 0.0, 0.0728], ["N", 0.6667, 0.3333, 0.0728], ["N", 0.8333, 0.6667, 0.0728], ["N", 0.8333, 0.1667, 0.0728], ["Ga", 0.0, 0.5, 0.1168], ["Ga", 0.1667, 0.8333, 0.1168], ["Ga", 0.0, 0.0, 0.1168], ["Ga", 0.1667, 0.3333, 0.1168], ["Ga", 0.3333, 0.6667, 0.1168], ["Ga", 0.3333, 0.1667, 0.1168], ["Ga", 0.5, 0.5, 0.1168], ["Ga", 0.6667, 0.8333, 0.1168], ["Ga", 0.5, 0.0, 0.1168], ["Ga", 0.6667, 0.3333, 0.1168], ["Ga", 0.8333, 0.6667, 0.1168], ["Ga", 0.8333, 0.1667, 0.1168], ["N", 0.1667, 0.6667, 0.1312], ["N", 0.3333, 1.0, 0.1312], ["N", 0.1667, 0.1667, 0.1312], ["N", 0.3333, 0.5, 0.1312], ["N", 0.5, 0.8333, 0.1312], ["N", 0.5, 0.3333, 0.1312], ["N", 0.6667, 0.6667, 0.1312], ["N", 0.8333, 1.0, 0.1312], ["N", 0.6667, 0.1667, 0.1312], ["N", 0.8333, 0.5, 0.1312], ["N", 0.0, 0.8333, 0.1312], ["N", 1.0, 0.3333, 0.1312], ["Ga", 0.1667, 0.6667, 0.1752], ["Ga", 0.3333, 1.0, 0.1752], ["Ga", 0.1667, 0.1667, 0.1752], ["Ga", 0.3333, 0.5, 0.1752], ["Ga", 0.5, 0.8333, 0.1752], ["Ga", 0.5, 0.3333, 0.1752], ["Ga", 0.6667, 0.6667, 0.1752], ["Ga", 0.8333, 1.0, 0.1752], ["Ga", 0.6667, 0.1667, 0.1752], ["Ga", 0.8333, 0.5, 0.1752], ["Ga", 0.0, 0.8333, 0.1752], ["Ga", 1.0, 0.3333, 0.1752], ["N", 0.0, 0.5, 0.1896], ["N", 0.1667, 0.8333, 0.1896], ["N", 0.0, 0.0, 0.1896], ["N", 0.1667, 0.3333, 0.1896], ["N", 0.3333, 0.6667, 0.1896], ["N", 0.3333, 0.1667, 0.1896], ["N", 0.5, 0.5, 0.1896], ["N", 0.6667, 0.8333, 0.1896], ["N", 0.5, 0.0, 0.1896], ["N", 0.6667, 0.3333, 0.1896], ["N", 0.8333, 0.6667, 0.1896], ["N", 0.8333, 0.1667, 0.1896], ["Ga", 0.0, 0.5, 0.2336], ["Ga", 0.1667, 0.8333, 0.2336], ["Ga", 0.0, 0.0, 0.2336], ["Ga", 0.1667, 0.3333, 0.2336], ["Ga", 0.3333, 0.6667, 0.2336], ["Ga", 0.3333, 0.1667, 0.2336], ["Ga", 0.5, 0.5, 0.2336], ["Ga", 0.6667, 0.8333, 0.2336], ["Ga", 0.5, 0.0, 0.2336], ["Ga", 0.6667, 0.3333, 0.2336], ["Ga", 0.8333, 0.6667, 0.2336], ["Ga", 0.8333, 0.1667, 0.2336], ["N", 0.1667, 0.6667, 0.248], ["N", 0.3333, 1.0, 0.248], ["N", 0.1667, 0.1667, 0.248], ["N", 0.3333, 0.5, 0.248], ["N", 0.5, 0.8333, 0.248], ["N", 0.5, 0.3333, 0.248], ["N", 0.6667, 0.6667, 0.248], ["N", 0.8333, 1.0, 0.248], ["N", 0.6667, 0.1667, 0.248], ["N", 0.8333, 0.5, 0.248], ["N", 0.0, 0.8333, 0.248], ["N", 1.0, 0.3333, 0.248], ["H", 0.3333, 1.0, 0.2709], ["H", 0.1667, 0.1667, 0.2709], ["H", 0.3333, 0.5, 0.2709], ["H", 0.5, 0.8333, 0.2709], ["H", 0.6667, 0.6667, 0.2709], ["H", 0.6667, 0.1667, 0.2709], ["H", 0.8333, 0.5, 0.2709], ["H", 0.0, 0.8333, 0.2709], ["H", 1.0, 0.3333, 0.2709], ["O", 0.2026, 0.6903, 0.8366], ["Zr", 0.3543, 0.3433, 0.7068], ["Zr", 0.8482, 0.8462, 0.7587], ["Zr", 0.6052, 0.0036, 0.8767], ["Zr", 0.1462, 0.9936, 0.7021], ["O", 0.8514, 0.0451, 0.7329], ["O", 0.9805, 0.4888, 0.6747], ["O", 0.9933, 0.4862, 0.9586], ["O", 0.5165, 0.538, 0.7331], ["O", 0.0002, 0.5929, 0.7846], ["O", 0.4822, 0.4919, 0.6746], ["Zr", 0.81, 0.3047, 0.7005], ["O", 0.2145, 0.8666, 0.8954], ["N", 0.9447, 0.6869, 0.9041], ["Zr", 0.8253, 0.5411, 0.8144], ["Al", 0.6967, 0.1991, 0.8032], ["Zr", 0.8359, 0.0242, 0.8165], ["N", 0.5318, 0.036, 0.7854], ["O", 0.156, 0.1518, 0.7279], ["Zr", 0.6326, 0.6919, 0.8135], ["O", 0.3481, 0.4777, 0.9061], ["O", 0.4568, 0.7054, 0.8309], ["O", 0.803, 0.4849, 0.7253], ["O", 0.174, 0.3517, 0.9595], ["N", 0.7675, 0.8422, 0.8426], ["Zr", 0.9524, 0.6493, 0.6998], ["N", 0.5025, 0.8188, 0.7264], ["O", 0.4772, 0.4876, 0.9576], ["N", 0.4913, 0.0596, 0.9033], ["O", 0.4913, 0.49, 0.7905], ["N", 0.1444, 0.4233, 0.849], ["Zr", 0.6453, 0.9894, 0.7536], ["N", 0.4586, 0.9816, 0.672], ["Zr", 0.6373, 0.458, 0.7543], ["O", 0.2539, 0.9108, 0.7891], ["N", 0.2507, 0.4277, 0.7298], ["O", 0.6953, 0.3488, 0.9616], ["O", 0.9221, 0.9257, 0.8973], ["O", 0.9836, 0.0393, 0.7821], ["O", 0.2526, 0.6573, 0.8968], ["Zr", 0.5259, 0.6555, 0.9315], ["O", 0.5226, 0.8189, 0.9004], ["Zr", 0.4975, 0.1517, 0.6976], ["Zr", 0.9194, 0.273, 0.8635], ["Zr", 0.2812, 0.2896, 0.9292], ["N", 0.1643, 0.3667, 0.788], ["N", 0.7769, 0.6559, 0.7811], ["O", 0.7975, 0.1208, 0.8983], ["Zr", 0.1507, 0.746, 0.7618], ["N", 0.2772, 0.6676, 0.7791], ["N", 0.0008, 0.9934, 0.9564], ["Zr", 0.4022, 0.1158, 0.7718], ["Zr", 0.8493, 0.5166, 0.9327], ["O", 0.3462, 0.2176, 0.8015], ["O", 0.7522, 0.7889, 0.7177], ["Zr", 0.535, 0.2121, 0.9354], ["N", 0.668, 0.5377, 0.8421], ["N", 0.6458, 0.3414, 0.7925], ["O", 0.193, 0.0807, 0.9086], ["O", 0.8747, 0.6754, 0.9596], ["Zr", 0.3848, 0.8407, 0.8125], ["Zr", 0.0903, 0.6673, 0.8779], ["Al", 0.5816, 0.4189, 0.8799], ["Zr", 0.3467, 0.8234, 0.6999], ["N", 0.9938, 0.1461, 0.8472], ["N", 0.6806, 0.8268, 0.9541], ["O", 0.0184, 0.818, 0.7321], ["O", 0.1452, 0.8246, 0.6755], ["O", 0.8334, 0.1587, 0.6726], ["N", 0.3357, 0.6532, 0.676], ["O", 0.1452, 0.6584, 0.72], ["Zr", 0.5432, 0.6863, 0.7006], ["O", 0.9034, 0.407, 0.829], ["O", 0.3211, 0.1626, 0.6768], ["N", 0.6578, 0.2997, 0.6735], ["N", 0.4651, 0.2698, 0.7348], ["O", 0.6589, 0.8303, 0.6677], ["O", 0.8379, 0.6589, 0.6697], ["Zr", 0.1079, 0.5096, 0.81], ["O", 0.316, 0.9742, 0.7287], ["O", 0.9696, 0.438, 0.8994], ["O", 0.9827, 0.3355, 0.7253], ["O", 0.6919, 0.3834, 0.9045], ["Zr", 0.0593, 0.8757, 0.93], ["N", 0.6884, 0.8586, 0.7822], ["Zr", 0.3513, 0.5304, 0.7668], ["O", 0.0775, 0.2304, 0.9061], ["Zr", 0.0125, 0.3375, 0.9349], ["O", 0.4235, 0.9664, 0.8485], ["O", 0.1932, 0.1001, 0.853], ["O", 0.954, 0.6887, 0.8452], ["Zr", 0.1964, 0.2663, 0.8269], ["O", 0.1964, 0.8416, 0.9559], ["Zr", 0.04, 0.2232, 0.7529], ["Zr", 0.1574, 0.4815, 0.6969], ["O", 0.3635, 0.1964, 0.9588], ["O", 0.493, 0.019, 0.9584], ["Zr", 0.3622, 0.8496, 0.9271], ["O", 0.6332, 0.6002, 0.8983], ["N", 0.7313, 0.1253, 0.8387], ["O", 0.6549, 0.1508, 0.7245], ["O", 0.864, 0.1741, 0.9581], ["Al", 0.0649, 0.087, 0.8809], ["Zr", 0.83, 0.9797, 0.6898], ["Zr", 0.354, 0.0883, 0.8735], ["O", 0.4364, 0.2865, 0.9036], ["Al", 0.5033, 0.3665, 0.8204], ["O", 0.51, 0.2653, 0.8525], ["Zr", 0.8125, 0.7222, 0.8716], ["Zr", 0.3285, 0.5628, 0.8669], ["N", 0.0022, 0.9902, 0.6733], ["Zr", 0.8408, 0.9936, 0.9342], ["O", 0.381, 0.4119, 0.8452], ["O", 0.1825, 0.3409, 0.6728], ["O", 0.3754, 0.7019, 0.9549], ["O", 0.822, 0.1701, 0.7811]]}, "structure_after_r2scan": {"lattice_angstrom": [[9.567, 5.524, 0.0], [-9.567, 5.524, 0.0], [0.0, 0.0, 44.471]], "sites_fractional": [["Ga", 0.9929, 0.4974, 0.6307], ["Ga", 0.1611, 0.8311, 0.6325], ["Ga", 0.9982, 0.9953, 0.6311], ["Ga", 0.1657, 0.3313, 0.6313], ["Ga", 0.3323, 0.6631, 0.6335], ["Ga", 0.3283, 0.1638, 0.6317], ["Ga", 0.4941, 0.4957, 0.6324], ["Ga", 0.66, 0.8294, 0.6265], ["Ga", 0.4941, 0.9961, 0.6314], ["Ga", 0.6615, 0.3276, 0.6323], ["Ga", 0.8282, 0.6635, 0.6293], ["Ga", 0.8284, 0.1648, 0.6301], ["N", 0.1635, 0.6644, 0.6184], ["N", 0.3255, 0.9977, 0.6169], ["N", 0.1637, 0.1646, 0.617], ["N", 0.3309, 0.4981, 0.6166], ["N", 0.4923, 0.8294, 0.6157], ["N", 0.4951, 0.3301, 0.6177], ["N", 0.66, 0.6603, 0.6161], ["N", 0.8321, 0.9989, 0.6163], ["N", 0.6619, 0.1617, 0.616], ["N", 0.8274, 0.4946, 0.6163], ["N", 0.9968, 0.8298, 0.616], ["N", 0.9979, 0.3324, 0.6173], ["Ga", 0.1669, 0.6669, 0.5735], ["Ga", 0.332, 0.9998, 0.573], ["Ga", 0.1669, 0.1667, 0.5729], ["Ga", 0.3336, 0.5004, 0.573], ["Ga", 0.4977, 0.8328, 0.5723], ["Ga", 0.4994, 0.333, 0.5733], ["Ga", 0.6654, 0.6647, 0.5722], ["Ga", 0.8342, 0.0007, 0.5723], ["Ga", 0.6657, 0.1659, 0.5726], ["Ga", 0.8324, 0.4987, 0.5725], ["Ga", 0.0005, 0.8332, 0.5725], ["Ga", 0.0002, 0.3335, 0.5729], ["N", 0.0, 0.5, 0.5581], ["N", 0.1667, 0.8333, 0.5581], ["N", 0.0, 0.0, 0.5581], ["N", 0.1667, 0.3333, 0.5581], ["N", 0.3333, 0.6667, 0.5581], ["N", 0.3333, 0.1667, 0.5581], ["N", 0.5, 0.5, 0.5581], ["N", 0.6667, 0.8333, 0.5581], ["N", 0.5, 0.0, 0.5581], ["N", 0.6667, 0.3333, 0.5581], ["N", 0.8333, 0.6667, 0.5581], ["N", 0.8333, 0.1667, 0.5581], ["Ga", 0.0, 0.5, 0.5141], ["Ga", 0.1667, 0.8333, 0.5141], ["Ga", 0.0, 0.0, 0.5141], ["Ga", 0.1667, 0.3333, 0.5141], ["Ga", 0.3333, 0.6667, 0.5141], ["Ga", 0.3333, 0.1667, 0.5141], ["Ga", 0.5, 0.5, 0.5141], ["Ga", 0.6667, 0.8333, 0.5141], ["Ga", 0.5, 0.0, 0.5141], ["Ga", 0.6667, 0.3333, 0.5141], ["Ga", 0.8333, 0.6667, 0.5141], ["Ga", 0.8333, 0.1667, 0.5141], ["N", 0.1667, 0.6667, 0.4997], ["N", 0.3333, 1.0, 0.4997], ["N", 0.1667, 0.1667, 0.4997], ["N", 0.3333, 0.5, 0.4997], ["N", 0.5, 0.8333, 0.4997], ["N", 0.5, 0.3333, 0.4997], ["N", 0.6667, 0.6667, 0.4997], ["N", 0.8333, 1.0, 0.4997], ["N", 0.6667, 0.1667, 0.4997], ["N", 0.8333, 0.5, 0.4997], ["N", 0.0, 0.8333, 0.4997], ["N", 1.0, 0.3333, 0.4997], ["Ga", 0.1667, 0.6667, 0.4557], ["Ga", 0.3333, 1.0, 0.4557], ["Ga", 0.1667, 0.1667, 0.4557], ["Ga", 0.3333, 0.5, 0.4557], ["Ga", 0.5, 0.8333, 0.4557], ["Ga", 0.5, 0.3333, 0.4557], ["Ga", 0.6667, 0.6667, 0.4557], ["Ga", 0.8333, 1.0, 0.4557], ["Ga", 0.6667, 0.1667, 0.4557], ["Ga", 0.8333, 0.5, 0.4557], ["Ga", 0.0, 0.8333, 0.4557], ["Ga", 1.0, 0.3333, 0.4557], ["N", 0.0, 0.5, 0.4413], ["N", 0.1667, 0.8333, 0.4413], ["N", 0.0, 0.0, 0.4413], ["N", 0.1667, 0.3333, 0.4413], ["N", 0.3333, 0.6667, 0.4413], ["N", 0.3333, 0.1667, 0.4413], ["N", 0.5, 0.5, 0.4413], ["N", 0.6667, 0.8333, 0.4413], ["N", 0.5, 0.0, 0.4413], ["N", 0.6667, 0.3333, 0.4413], ["N", 0.8333, 0.6667, 0.4413], ["N", 0.8333, 0.1667, 0.4413], ["Ga", 0.0, 0.5, 0.3973], ["Ga", 0.1667, 0.8333, 0.3973], ["Ga", 0.0, 0.0, 0.3973], ["Ga", 0.1667, 0.3333, 0.3973], ["Ga", 0.3333, 0.6667, 0.3973], ["Ga", 0.3333, 0.1667, 0.3973], ["Ga", 0.5, 0.5, 0.3973], ["Ga", 0.6667, 0.8333, 0.3973], ["Ga", 0.5, 0.0, 0.3973], ["Ga", 0.6667, 0.3333, 0.3973], ["Ga", 0.8333, 0.6667, 0.3973], ["Ga", 0.8333, 0.1667, 0.3973], ["N", 0.1667, 0.6667, 0.3829], ["N", 0.3333, 1.0, 0.3829], ["N", 0.1667, 0.1667, 0.3829], ["N", 0.3333, 0.5, 0.3829], ["N", 0.5, 0.8333, 0.3829], ["N", 0.5, 0.3333, 0.3829], ["N", 0.6667, 0.6667, 0.3829], ["N", 0.8333, 1.0, 0.3829], ["N", 0.6667, 0.1667, 0.3829], ["N", 0.8333, 0.5, 0.3829], ["N", 0.0, 0.8333, 0.3829], ["N", 1.0, 0.3333, 0.3829], ["H", 0.3333, 1.0, 0.36], ["H", 0.1667, 0.1667, 0.36], ["H", 0.3333, 0.5, 0.36], ["H", 0.5, 0.8333, 0.36], ["H", 0.6667, 0.6667, 0.36], ["H", 0.6667, 0.1667, 0.36], ["H", 0.8333, 0.5, 0.36], ["H", 0.0, 0.8333, 0.36], ["H", 1.0, 0.3333, 0.36], ["Ga", 0.0027, 0.5029, 0.0008], ["Ga", 0.1727, 0.8373, 0.9987], ["Ga", 0.0031, 0.0015, 0.9984], ["Ga", 0.1709, 0.3386, 0.0016], ["Ga", 0.3415, 0.6735, 0.9972], ["Ga", 0.3377, 0.1708, 0.0006], ["Ga", 0.502, 0.5005, 0.9994], ["Ga", 0.6712, 0.8336, 0.9977], ["Ga", 0.503, 0.0036, 0.9995], ["Ga", 0.6744, 0.339, 0.003], ["Ga", 0.8408, 0.6722, 0.0001], ["Ga", 0.8373, 0.1675, 0.0012], ["N", 0.1728, 0.6699, 0.0127], ["N", 0.336, 0.0034, 0.0143], ["N", 0.1701, 0.1703, 0.014], ["N", 0.3377, 0.5066, 0.014], ["N", 0.5057, 0.8378, 0.0134], ["N", 0.5045, 0.3368, 0.0149], ["N", 0.6703, 0.667, 0.0136], ["N", 0.8359, 0.0003, 0.0143], ["N", 0.671, 0.1685, 0.0145], ["N", 0.84, 0.5055, 0.0157], ["N", 0.0078, 0.8381, 0.0143], ["N", 0.0026, 0.336, 0.0149], ["Ga", 0.1684, 0.6677, 0.0575], ["Ga", 0.3334, 0.0001, 0.0581], ["Ga", 0.1666, 0.1664, 0.0581], ["Ga", 0.3344, 0.5019, 0.058], ["Ga", 0.5011, 0.8338, 0.0575], ["Ga", 0.5002, 0.3341, 0.0586], ["Ga", 0.6672, 0.6669, 0.0577], ["Ga", 0.8333, 0.9991, 0.058], ["Ga", 0.6669, 0.166, 0.0585], ["Ga", 0.8346, 0.5015, 0.059], ["Ga", 0.0014, 0.8342, 0.0579], ["Ga", 0.0001, 0.3336, 0.0587], ["N", 0.0, 0.5, 0.0728], ["N", 0.1667, 0.8333, 0.0728], ["N", 0.0, 0.0, 0.0728], ["N", 0.1667, 0.3333, 0.0728], ["N", 0.3333, 0.6667, 0.0728], ["N", 0.3333, 0.1667, 0.0728], ["N", 0.5, 0.5, 0.0728], ["N", 0.6667, 0.8333, 0.0728], ["N", 0.5, 0.0, 0.0728], ["N", 0.6667, 0.3333, 0.0728], ["N", 0.8333, 0.6667, 0.0728], ["N", 0.8333, 0.1667, 0.0728], ["Ga", 0.0, 0.5, 0.1168], ["Ga", 0.1667, 0.8333, 0.1168], ["Ga", 0.0, 0.0, 0.1168], ["Ga", 0.1667, 0.3333, 0.1168], ["Ga", 0.3333, 0.6667, 0.1168], ["Ga", 0.3333, 0.1667, 0.1168], ["Ga", 0.5, 0.5, 0.1168], ["Ga", 0.6667, 0.8333, 0.1168], ["Ga", 0.5, 0.0, 0.1168], ["Ga", 0.6667, 0.3333, 0.1168], ["Ga", 0.8333, 0.6667, 0.1168], ["Ga", 0.8333, 0.1667, 0.1168], ["N", 0.1667, 0.6667, 0.1312], ["N", 0.3333, 1.0, 0.1312], ["N", 0.1667, 0.1667, 0.1312], ["N", 0.3333, 0.5, 0.1312], ["N", 0.5, 0.8333, 0.1312], ["N", 0.5, 0.3333, 0.1312], ["N", 0.6667, 0.6667, 0.1312], ["N", 0.8333, 1.0, 0.1312], ["N", 0.6667, 0.1667, 0.1312], ["N", 0.8333, 0.5, 0.1312], ["N", 0.0, 0.8333, 0.1312], ["N", 1.0, 0.3333, 0.1312], ["Ga", 0.1667, 0.6667, 0.1752], ["Ga", 0.3333, 1.0, 0.1752], ["Ga", 0.1667, 0.1667, 0.1752], ["Ga", 0.3333, 0.5, 0.1752], ["Ga", 0.5, 0.8333, 0.1752], ["Ga", 0.5, 0.3333, 0.1752], ["Ga", 0.6667, 0.6667, 0.1752], ["Ga", 0.8333, 1.0, 0.1752], ["Ga", 0.6667, 0.1667, 0.1752], ["Ga", 0.8333, 0.5, 0.1752], ["Ga", 0.0, 0.8333, 0.1752], ["Ga", 1.0, 0.3333, 0.1752], ["N", 0.0, 0.5, 0.1896], ["N", 0.1667, 0.8333, 0.1896], ["N", 0.0, 0.0, 0.1896], ["N", 0.1667, 0.3333, 0.1896], ["N", 0.3333, 0.6667, 0.1896], ["N", 0.3333, 0.1667, 0.1896], ["N", 0.5, 0.5, 0.1896], ["N", 0.6667, 0.8333, 0.1896], ["N", 0.5, 0.0, 0.1896], ["N", 0.6667, 0.3333, 0.1896], ["N", 0.8333, 0.6667, 0.1896], ["N", 0.8333, 0.1667, 0.1896], ["Ga", 0.0, 0.5, 0.2336], ["Ga", 0.1667, 0.8333, 0.2336], ["Ga", 0.0, 0.0, 0.2336], ["Ga", 0.1667, 0.3333, 0.2336], ["Ga", 0.3333, 0.6667, 0.2336], ["Ga", 0.3333, 0.1667, 0.2336], ["Ga", 0.5, 0.5, 0.2336], ["Ga", 0.6667, 0.8333, 0.2336], ["Ga", 0.5, 0.0, 0.2336], ["Ga", 0.6667, 0.3333, 0.2336], ["Ga", 0.8333, 0.6667, 0.2336], ["Ga", 0.8333, 0.1667, 0.2336], ["N", 0.1667, 0.6667, 0.248], ["N", 0.3333, 1.0, 0.248], ["N", 0.1667, 0.1667, 0.248], ["N", 0.3333, 0.5, 0.248], ["N", 0.5, 0.8333, 0.248], ["N", 0.5, 0.3333, 0.248], ["N", 0.6667, 0.6667, 0.248], ["N", 0.8333, 1.0, 0.248], ["N", 0.6667, 0.1667, 0.248], ["N", 0.8333, 0.5, 0.248], ["N", 0.0, 0.8333, 0.248], ["N", 1.0, 0.3333, 0.248], ["H", 0.3333, 1.0, 0.2709], ["H", 0.1667, 0.1667, 0.2709], ["H", 0.3333, 0.5, 0.2709], ["H", 0.5, 0.8333, 0.2709], ["H", 0.6667, 0.6667, 0.2709], ["H", 0.6667, 0.1667, 0.2709], ["H", 0.8333, 0.5, 0.2709], ["H", 0.0, 0.8333, 0.2709], ["H", 1.0, 0.3333, 0.2709], ["O", 0.1999, 0.6931, 0.8365], ["Zr", 0.3513, 0.3438, 0.7068], ["Zr", 0.8454, 0.8478, 0.759], ["Zr", 0.6042, 0.0101, 0.8771], ["Zr", 0.1441, 0.9943, 0.702], ["O", 0.8505, 0.0463, 0.7333], ["O", 0.9779, 0.4884, 0.6746], ["O", 0.9881, 0.4815, 0.9587], ["O", 0.5106, 0.5365, 0.7332], ["O", 0.0004, 0.6004, 0.7845], ["O", 0.4809, 0.4921, 0.6747], ["Zr", 0.8073, 0.3066, 0.7006], ["O", 0.2108, 0.8689, 0.8956], ["N", 0.9415, 0.6886, 0.9039], ["Zr", 0.8232, 0.5458, 0.814], ["Al", 0.6931, 0.2012, 0.803], ["Zr", 0.8346, 0.0274, 0.8168], ["N", 0.5293, 0.0379, 0.7856], ["O", 0.1549, 0.1504, 0.7283], ["Zr", 0.6279, 0.695, 0.8136], ["O", 0.3423, 0.4804, 0.9064], ["O", 0.454, 0.7085, 0.8313], ["O", 0.802, 0.485, 0.7254], ["O", 0.1662, 0.3478, 0.9595], ["N", 0.7647, 0.8443, 0.8425], ["Zr", 0.9502, 0.65, 0.7], ["N", 0.5016, 0.8203, 0.7263], ["O", 0.4751, 0.4923, 0.958], ["N", 0.4861, 0.0619, 0.9034], ["O", 0.4885, 0.4925, 0.7907], ["N", 0.1404, 0.4265, 0.8489], ["Zr", 0.6443, 0.9921, 0.754], ["N", 0.4559, 0.9812, 0.6723], ["Zr", 0.6348, 0.4587, 0.7541], ["O", 0.2527, 0.9134, 0.7897], ["N", 0.2442, 0.4242, 0.7302], ["O", 0.6926, 0.3505, 0.9615], ["O", 0.9182, 0.928, 0.8974], ["O", 0.9816, 0.043, 0.7826], ["O", 0.2509, 0.6616, 0.8968], ["Zr", 0.52, 0.6564, 0.9316], ["O", 0.5247, 0.8279, 0.9014], ["Zr", 0.4949, 0.1521, 0.6976], ["Zr", 0.9165, 0.2782, 0.8631], ["Zr", 0.2765, 0.291, 0.9287], ["N", 0.1615, 0.37, 0.7881], ["N", 0.7738, 0.6577, 0.7809], ["O", 0.7971, 0.1312, 0.899], ["Zr", 0.1512, 0.7518, 0.7614], ["N", 0.2749, 0.6707, 0.779], ["N", 0.9941, 0.9928, 0.9564], ["Zr", 0.3992, 0.118, 0.772], ["Zr", 0.8473, 0.5165, 0.9321], ["O", 0.3431, 0.2195, 0.8017], ["O", 0.7499, 0.7907, 0.7181], ["Zr", 0.5314, 0.2161, 0.9352], ["N", 0.665, 0.5408, 0.8422], ["N", 0.641, 0.343, 0.7925], ["O", 0.1889, 0.0822, 0.9088], ["O", 0.8764, 0.6749, 0.9597], ["Zr", 0.3822, 0.8442, 0.8128], ["Zr", 0.0883, 0.671, 0.8775], ["Al", 0.5767, 0.4218, 0.8796], ["Zr", 0.3454, 0.8228, 0.7], ["N", 0.9901, 0.149, 0.8476], ["N", 0.6761, 0.8246, 0.9549], ["O", 0.0153, 0.8191, 0.7318], ["O", 0.1425, 0.8247, 0.6754], ["O", 0.8317, 0.1608, 0.6726], ["N", 0.3344, 0.6534, 0.6767], ["O", 0.1426, 0.6582, 0.7199], ["Zr", 0.5428, 0.6873, 0.7008], ["O", 0.9004, 0.4113, 0.8288], ["O", 0.3187, 0.1626, 0.6766], ["N", 0.653, 0.3002, 0.6738], ["N", 0.4614, 0.2699, 0.7348], ["O", 0.659, 0.831, 0.6679], ["O", 0.8341, 0.6577, 0.67], ["Zr", 0.1042, 0.5131, 0.8095], ["O", 0.3114, 0.9719, 0.7291], ["O", 0.9658, 0.4404, 0.8997], ["O", 0.9781, 0.3351, 0.7255], ["O", 0.6863, 0.3862, 0.9046], ["Zr", 0.0563, 0.8768, 0.9296], ["N", 0.6848, 0.8603, 0.7826], ["Zr", 0.3479, 0.5317, 0.767], ["O", 0.0777, 0.2345, 0.9055], ["Zr", 0.0044, 0.3327, 0.9343], ["O", 0.4214, 0.9693, 0.8488], ["O", 0.1894, 0.1032, 0.8533], ["O", 0.9497, 0.693, 0.8451], ["Zr", 0.1932, 0.2692, 0.8272], ["O", 0.1932, 0.8452, 0.956], ["Zr", 0.0412, 0.2261, 0.7525], ["Zr", 0.1531, 0.4804, 0.6976], ["O", 0.36, 0.1995, 0.9589], ["O", 0.4903, 0.0222, 0.9585], ["Zr", 0.3591, 0.8526, 0.9267], ["O", 0.6278, 0.6026, 0.8982], ["N", 0.7292, 0.1292, 0.8388], ["O", 0.6523, 0.1523, 0.7243], ["O", 0.8582, 0.1698, 0.9586], ["Al", 0.0609, 0.0891, 0.881], ["Zr", 0.8274, 0.9825, 0.6901], ["Zr", 0.3509, 0.0909, 0.8729], ["O", 0.4325, 0.2894, 0.9035], ["Al", 0.5008, 0.3694, 0.8203], ["O", 0.5075, 0.2688, 0.8525], ["Zr", 0.8081, 0.7225, 0.8714], ["Zr", 0.3241, 0.5644, 0.8668], ["N", 0.9989, 0.991, 0.6738], ["Zr", 0.833, 0.9901, 0.9344], ["O", 0.3778, 0.414, 0.8457], ["O", 0.1786, 0.3418, 0.673], ["O", 0.3718, 0.7044, 0.9553], ["O", 0.8168, 0.1703, 0.7812]]}, "definitions": "The barrier for holes is the channel's valence edge less the insulator's, and that for electrons is the insulator's conduction edge less the channel's. By our own rule, the glass's valence edge passes over one filled level for every 20 anions, which in oxides usually puts it 0.2 to 0.7 eV under the highest, and with nitrogen can put it further. Its conduction edge passes over up to as many empty levels that are spread over fewer than ten atoms.", "run_times": ["r²SCAN and HSE06 on the channel's crystal (4 atoms): 11 s on 16 vCPUs (Intel Xeon).", "melt, quench and vibrations of the glass with PET-MAD, 6 runs (105 atoms): 1,179 to 2,514 s each on 4 vCPUs (AMD EPYC, Intel Xeon).", "r²SCAN relaxation of the glass in the DFT code, 6 runs (105 atoms): 302 to 735 s each on 16 vCPUs (AMD EPYC, Intel Xeon).", "levels of the glass in the DFT code, once with HSE06 and twice with dielectric-dependent PBE0, 6 runs (105 atoms): 229 to 578 s each on 16 vCPUs (AMD EPYC, Intel Xeon).", "melt and quench of the insulator on the channel with PET-MAD, 10 runs (284 atoms): 726 to 1,392 s each on 16 vCPUs (AMD EPYC, Intel Xeon).", "r²SCAN relaxation of the stack in the DFT code, 10 runs (374 atoms): 342 to 961 s each on 16 vCPUs (AMD EPYC, Intel Xeon)."]}